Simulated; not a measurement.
{"formula": "BaBiAuTe3", "space_group": "P2_1/m", "property": "orbital make-up of the electronic states", "method": {"name": "r²SCAN+rVV10, with Löwdin's projections of the states", "program": "our DFT code", "known_error": "In our tests on 61 crystals, our DFT code and VASP agreed within 0.05 eV on a centre and 1 point on a share nine times in ten, but another choice of orbitals often changes a share by 10 to 60% of itself, and typically moves a centre by 0.1 eV, or by 0.3 for an early metal's d and 0.7 for a metal's p."}, "notes": ["Our DFT code projects the states on free atoms' orbitals, made orthogonal by Löwdin's method, and our own script averages over energy, so counts and shares are approximate.", "A shell's centre is the mean energy of the middle 80% of its filled states, over all its element's atoms, and its marks are the means around their 10% and 90% points. Its count includes its share of the bonds, so a formally empty shell has one too.", "Energies are from the valence-band top, and states are counted down to −12 eV, or −17 for Ba 5p, Bi 6s, Bi 6p, Te 5s and Te 5p. A shell may have gaps between its marks, so its centre is a mean and needn't be a level. Weight in a distant band can pull a mark far out, and the centre too.", "The shares of the highest filled and the lowest empty state are means over any states that are degenerate with them. Those within 0.3 eV can differ, since a flatter band nearby can outweigh that state.", "The rest of the states lies in shells that aren't named, such as most elements' outer s, or in no orbital, as between the atoms. Most metals' empty p shells aren't projected on, so their neighbours' counts and shares take in part of that weight.", "The empty d shell of Ba is projected on for the shares, and not for the counts.", "The d shell of Ba is wide enough to take in part of the neighbours' states, so its weight in the filled states can be too high.", "The remaining notes are on the crystal's structure and ground state.", "Without spin–orbit coupling, the gap in r²SCAN+rVV10 of a compound of Pb, Bi or Po can be far wider than the real one, as it is in PbTe and Bi₂Te₃.", "With spin–orbit coupling a gap in r²SCAN+rVV10 is usually too narrow, so it needn't be nearer the real one than the gap without."], "structure": {"cell": {"a": 9.251, "b": 4.527, "c": 9.93, "beta": 102.3}, "sites": [["Ba", "2e", 0.1745, 0.25, 0.2578], ["Bi", "2e", 0.665, 0.25, 0.1468], ["Au", "2e", 0.0687, 0.25, 0.5772], ["Te", "2e", 0.1093, 0.25, 0.8765], ["Te", "2e", 0.5643, 0.25, 0.8288], ["Te", "2e", 0.7533, 0.25, 0.4698]], "relaxed_in": "r²SCAN+rVV10", "starting_structure": "a calculated one from the Alexandria database"}, "values": {"filled_shells": {"Ba 5p": {"electrons_per_atom": 6.0, "centre_eV": -13.81, "lower_mark_eV": -14.0, "upper_mark_eV": -13.2}, "Bi 6s": {"electrons_per_atom": 2.0, "centre_eV": -11.18, "lower_mark_eV": -13.1, "upper_mark_eV": -4.7}, "Bi 6p": {"electrons_per_atom": 2.5, "centre_eV": null, "lower_mark_eV": null, "upper_mark_eV": -2.4}, "Au 5d": {"electrons_per_atom": 9.8, "centre_eV": -4.0, "lower_mark_eV": -5.2, "upper_mark_eV": -2.0}, "Te 5s": {"electrons_per_atom": 1.9, "centre_eV": -11.12, "lower_mark_eV": -12.7, "upper_mark_eV": -8.3}, "Te 5p": {"electrons_per_atom": 4.7, "centre_eV": -2.59, "lower_mark_eV": -5.0, "upper_mark_eV": -1.0}}, "shares_within_0.3_eV_of_the_valence_band_top_percent": {"Te 5p": 69, "Au 5d": 22, "Ba 5d": 7, "the rest": 2}, "shares_within_0.3_eV_of_the_conduction_band_bottom_percent": {"Bi 6p": 50, "Te 5p": 21, "Te 5s": 9, "Ba 5d": 7, "Au 5d": 1, "the rest": 11}, "shares_of_the_highest_filled_state_percent": {"Te 5p": 72, "Au 5d": 21, "Ba 5d": 5, "the rest": 1}, "shares_of_the_lowest_empty_state_percent": {"Bi 6p": 60, "Te 5p": 14, "Te 5s": 13, "Ba 5d": 3, "the rest": 10}}, "ground_state": {"method": "r²SCAN+rVV10", "program": "our DFT code", "energy_above_hull_meV_per_atom": 49, "magnetic_order": "none"}, "notes_on_the_results": {"notes": ["Part of Bi 6p lies far down, among the s bands, which pull its lower mark down to −9.9 eV, and can pull its centre too, which comes out at −4.32 eV, so neither is given as a value.", "The highest energy at which Ba 5p holds most of the states is −13.60 eV, and the next band begins 0.10 eV above that.", "These states are calculated without spin–orbit coupling, which would split Au 5d, Ba 5p, Bi 6p and Te 5p, and could mix or swap the make-up of the band edges."]}, "run_times": {"this_property": ["Our DFT code, r²SCAN+rVV10 single point with density of states, 2 runs (12 atoms, 84 k-points, 432-point k-mesh for the density of states): 50 to 70 s each on 16 vCPUs (AMD EPYC).", "Of these, the runs added for the analysis of the shells (methods run: r²SCAN+rVV10) used 13 vCPU-minutes.", "Of these, the runs added for the analysis of the band edges (methods run: r²SCAN+rVV10) used 19 vCPU-minutes.", "A calculation may also rest on runs that weren't added for it."]}}